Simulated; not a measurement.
{"formula": "Y4Rh2Au", "space_group": "R-3m", "property": "Mössbauer parameters", "of": {"nucleus": "197Au"}, "method": {"name": "r²SCAN", "program": "dft", "known_error": "Those of linear gold(I) were 11 to 38% too small, and those of square-planar gold(III) up to 1.9 mm/s off, most of all where the measured one is near zero."}, "notes": ["Spin–orbit coupling is left out, which can move the gradients at and beside Au. In our tests it moved some heavy elements' by next to nothing, and Bi's in Bi₂Se₃ by over half.", "The line was fitted to shifts from −1.47 to +2.45 mm/s, so one outside that range may be further off."], "structure": {"cell": {"a": 4.878, "c": 23.845}, "sites": [["Y", "6c", 0, 0, 0.1278], ["Y", "6c", 0, 0, 0.3786], ["Rh", "6c", 0, 0, 0.2504], ["Au", "3a", 0, 0, 0]], "relaxed_in": "r²SCAN", "starting_structure": "a calculated one from the Alexandria database"}, "values": {"sites": {"Au": {"isomer_shift_mm_per_s": null, "quadrupole_splitting_mm_per_s": -0.06, "Vzz_1e21_V_per_m2": -0.56, "asymmetry": 0, "Vzz_axis": "along c (towards a neighbouring Y)"}}}, "ground_state": {"method": "r²SCAN", "program": "dft", "energy_above_hull_meV_per_atom": 64, "magnetic_order": "none"}, "notes_on_the_results": {"notes": ["The parameters are for atoms at rest. Velocities are for the γ ray of 77.3 keV. The splitting has the sign of eQVzz, for the ground level's tabulated quadrupole moment Q of +547 mb (Stone, IAEA, INDC(NDS)-0833, 2021).", "At Au the isomer shift comes out as +6.10 mm/s.", "By Löwdin's projections in the DFT code, Au's d orbitals hold 9.55 electrons, and dxy + dx²−y² − (dxz + dyz)/2 − dz² is 0.00, with z along the axis of Vzz. These counts move charge from anions to cations, so they compare only between sites with like neighbours, and to about 0.03 electron. A positive imbalance makes Vzz more positive, but uneven p orbitals, which aren't counted, often outweigh it.", "The isomer shift is against a source in Pt, from the density at the nucleus by a straight line that is fitted to the measured shifts of 12 sites. It misses those by nearly a fifth of their range, so the shift isn't given as a value."]}, "run_times": {"this_property": ["r²SCAN single point with electric field gradients (7 atoms, 2,916 k-points): 2.4 min on 4 vCPUs (Intel Xeon).", "r²SCAN single point with electric field gradients on a coarser k-mesh as a check (7 atoms, 1,323 k-points): 42 s on 4 vCPUs (Intel Xeon).", "r²SCAN single point (7 atoms, 500 k-points): 19 s on 4 vCPUs (AMD EPYC).", "Together these used 14 vCPU-minutes."]}}